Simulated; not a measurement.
{"formula": "Nb3VIr4", "space_group": "P2/m", "property": "orbital make-up of the electronic states", "method": {"name": "r²SCAN, with Löwdin's projections of the states", "program": "our DFT code", "known_error": "In our tests on 61 crystals, our DFT code and VASP agreed within 0.05 eV on a centre and 1 point on a share nine times in ten, but another choice of orbitals often changes a share by 10 to 60% of itself, and typically moves a centre by 0.1 eV, or by 0.3 for an early metal's d and 0.7 for a metal's p."}, "notes": ["Our DFT code projects the states on free atoms' orbitals, made orthogonal by Löwdin's method, and our own script averages over energy, so counts and shares are approximate.", "A shell's centre is the mean energy of the middle 80% of its filled states, over all its element's atoms, and its marks are the means around their 10% and 90% points. Its count includes its share of the bonds, so a formally empty shell has one too.", "Energies are from the Fermi level, and states are counted down to −12 eV, or −17 for Nb 4d and V 3d. A shell may have gaps between its marks, so its centre is a mean and needn't be a level. Weight in a distant band can pull a mark far out, and the centre too.", "Densities of states are of both spins, and are converged to about 5%, except beside narrow peaks and in dips. Those at the Fermi level are averaged over about 0.1 eV, so beside a steep edge they take in its tail.", "The rest of the states lies in shells that aren't named, such as most elements' outer s, or in no orbital, as between the atoms. Most metals' empty p shells aren't projected on, so their neighbours' counts and shares take in part of that weight.", "These states are calculated without spin–orbit coupling, which would split Ir 5d.", "The remaining notes are on the crystal's structure and ground state.", "r²SCAN can give a metal moments that are too large, or that the real one lacks, and can choose the wrong order."], "caution": "The crystal's structure or ground state is in some doubt; see the notes after the results.", "structure": {"cell": {"a": 4.763, "b": 2.839, "c": 9.333, "beta": 102.73}, "sites": [["Nb", "1a", 0, 0, 0], ["Nb", "2m", 0.2533, 0, 0.7471], ["V", "1g", 0.5, 0, 0.5], ["Ir", "1e", 0.5, 0.5, 0], ["Ir", "1f", 0, 0.5, 0.5], ["Ir", "2n", 0.2581, 0.5, 0.259]], "relaxed_in": "r²SCAN", "starting_structure": "a calculated one from the Alexandria database"}, "values": {"filled_shells": {"Nb 4d": {"electrons_per_atom": 4.2, "centre_eV": -2.85, "lower_mark_eV": -5.6, "upper_mark_eV": -0.4}, "V 3d": {"electrons_per_atom": 3.8, "centre_eV": -2.05, "lower_mark_eV": -4.9, "upper_mark_eV": -0.4}, "Ir 5d": {"electrons_per_atom": 7.9, "centre_eV": -3.31, "lower_mark_eV": -5.3, "upper_mark_eV": -1.1}}, "states_at_the_fermi_level_per_eV_per_atom": 0.71, "mean_states_per_eV_per_atom_in_ranges_from_the_fermi_level": {"−1.5 to 0 eV": 0.97, "−0.3 to 0 eV": 0.78, "0 to 0.3 eV": 0.72, "0 to 1.5 eV": 0.69}, "shares_at_the_fermi_level_percent": {"Nb 4d": 44, "Ir 5d": 27, "V 3d": 17, "the rest": 13}, "states_at_the_fermi_level_per_eV_per_atom_of_its_element": {"Nb 4d": 0.83, "V 3d": 0.94, "Ir 5d": 0.38}}, "ground_state": {"method": "r²SCAN", "program": "our DFT code", "energy_above_hull_meV_per_atom": 40, "magnetic_order": "ferromagnetic", "kind_of_order_is_decided_in_this_method": false}, "notes_on_the_results": {"notes": ["Within 1.5 eV of the Fermi level the density of states, per eV and atom and averaged over about 0.1 eV, is highest (1.24) at the upper end of that range. Within 1.5 eV of the Fermi level it is lowest (0.52) at +0.95 eV.", "The remaining notes are on the crystal's structure and ground state.", "The magnetic order is undecided, since the lowest states are too close to rank with confidence."]}, "run_times": {"this_property": ["Our DFT code, r²SCAN single point with density of states (8 atoms, 384 k-points, 2,576-point k-mesh for the density of states, spin-polarised): 99 s on 16 vCPUs (AMD EPYC)."]}}